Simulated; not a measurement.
{"formula": "Au2SiTe3", "space_group": "Imm2", "property": "electric field gradients and quadrupole couplings", "method": {"name": "r²SCAN+rVV10", "program": "dft", "known_error": "These runs use's own PAW data, which differ from the ground state's."}, "notes": ["The gradients are for atoms at rest. Vzz is the tensor's principal value of largest size. A coupling is the size of eQVzz/h, for the isotope's tabulated quadrupole moment Q (Stone, IAEA, INDC(NDS)-0833, 2021). A site's number counts its element's sites in the structure's order.", "Spin–orbit coupling is left out, which can move the gradients at and beside Au and Te. In our tests it moved some heavy elements' by next to nothing, and Bi's in Bi₂Se₃ by over half."], "caution": "Some of these results are doubtful; see the notes after them.", "values": {"sites": {"Au": {"Vzz_1e21_V_per_m2": 4.41, "asymmetry": 0.36, "Vzz_axis": "along b", "isotope": "197Au", "quadrupole_coupling_size_MHz": 58.3, "highest_NQR_line_MHz": 29.7}, "Si": {"Vzz_1e21_V_per_m2": 2.38, "asymmetry": 0.64}, "Te1": {"Vzz_1e21_V_per_m2": 36.3, "asymmetry": 0.94}, "Te2": {"Vzz_1e21_V_per_m2": 30.1, "asymmetry": 0.09}}}, "structure": {"cell": {"a": 4.448, "b": 12.874, "c": 6.102}, "sites": [["Au", "4d", 0, 0.3382, 0], ["Si", "2a", 0, 0, 0.0298], ["Te", "2b", 0, 0.5, 0.2896], ["Te", "4d", 0, 0.164, 0.2557]], "relaxed_in": "r²SCAN+rVV10", "starting_structure": "a calculated one from the Open Quantum Materials Database"}, "ground_state": {"method": "r²SCAN+rVV10", "program": "dft", "energy_above_hull_meV_per_atom": 119, "magnetic_order": "none"}, "notes_on_the_results": {"notes": ["By Löwdin's projections in the DFT code, Au's d orbitals hold 9.77 electrons, and dxy + dx²−y² − (dxz + dyz)/2 − dz² is −0.01, with z along the axis of Vzz. These counts move charge from anions to cations, so they compare only between sites with like neighbours, and to about 0.03 electron. A positive imbalance makes Vzz more positive, but uneven p orbitals, which aren't counted, often outweigh it.", "The gradient at Au is less sure than the known error says. Those of linear gold(I) were 11 to 38% too small, and those of square-planar gold(III) up to 1.9 mm/s off, most of all where the measured one is near zero.", "At Si, Te1 and Te2, a coarser mesh of k-points may change the gradient by up to a quarter, or by 0.04 × 10²¹ V/m² where it is small.", "Where the asymmetry is near 1, Vzz's sign and axis say little.", "The remaining notes are on the crystal's structure and ground state.", "Another structure of this formula, one built by analogy with a form of Cu₂SiTe₃, in space group Cc, lies 47 meV per atom below the crystal."]}, "run_times": {"this_property": ["r²SCAN+rVV10 single point with electric field gradients (6 atoms, 2,560 k-points): 7.6 min on 4 vCPUs (Intel Xeon).", "r²SCAN+rVV10 single point with electric field gradients on a coarser k-mesh as a check (6 atoms, 1,125 k-points): 61 s on 4 vCPUs (Intel Xeon).", "r²SCAN+rVV10 single point (6 atoms, 480 k-points): 32 s on 4 vCPUs (AMD EPYC).", "Together these used 37 vCPU-minutes."]}}